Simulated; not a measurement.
{"formula": "SiO2", "space_group": "P-1", "property": "surface energy and band edges", "of": {"face": "(0 0 1)", "termination": "O, with Si at 1.54 Å beneath it as cut"}, "method": {"name": "r²SCAN on a slab, with HSE06 for the band edges that are marked so", "program": "dft", "known_error": "In our tests on ten faces, ionisation energies were on average 0.4 eV off in HSE06 and 0.8 in r²SCAN, and up to 1.1 and 1.7 too low (MgO), and seven faces' affinities 0.3 and 0.4 eV off on average, and up to 0.9 and 1.2; the surface energy is untested."}, "notes": ["The cut parts groups that share a corner in the crystal, and leaves the bridging O on only one of them. Such a face may bond again in a way that wasn't found, and lie much lower.", "The band edges are the crystal's own, and leave out the face's states in the gap.", "The cut isn't flat, but goes round some atoms.", "The cut breaks 3.2 Si–O (1.62 Å) bonds per nm², for the two new faces together.", "The slab is bare and stoichiometric. A learned potential (PET-OMat) chose its cut and starting positions, from which r²SCAN relaxed it, with its middle held. A reconstruction may have been missed.", "The remaining notes are on the crystal's structure and ground state.", "The gap in r²SCAN is typically 20 to 30% too narrow, by our tests."], "caution": "Some of these results are doubtful; see the notes after them.", "structure": {"cell": {"a": 5.032, "b": 12.697, "c": 14.832, "alpha": 103.11, "beta": 91.11, "gamma": 100.7}, "sites": [["Si", "2i", 0.1125, 0.097, 0.1444], ["Si", "2i", 0.1384, 0.1469, 0.9427], ["Si", "2i", 0.2225, 0.5282, 0.3913], ["Si", "2i", 0.2284, 0.5822, 0.8704], ["Si", "2i", 0.2994, 0.7154, 0.0724], ["Si", "2i", 0.3289, 0.7824, 0.7717], ["Si", "2i", 0.341, 0.5578, 0.1988], ["Si", "2i", 0.3392, 0.6112, 0.5965], ["O", "2i", 0.0174, 0.7586, 0.0744], ["O", "2i", 0.0179, 0.0318, 0.8704], ["O", "2i", 0.0524, 0.8291, 0.7829], ["O", "2i", 0.0946, 0.4584, 0.1505], ["O", "2i", 0.0992, 0.5223, 0.6245], ["O", "2i", 0.1011, 0.1331, 0.0473], ["O", "2i", 0.2873, 0.6168, 0.49], ["O", "2i", 0.2972, 0.617, 0.9812], ["O", "2i", 0.3173, 0.5885, 0.3098], ["O", "2i", 0.3343, 0.6674, 0.1625], ["O", "2i", 0.331, 0.6876, 0.828], ["O", "2i", 0.3533, 0.7319, 0.6627], ["O", "2i", 0.3768, 0.427, 0.3903], ["O", "2i", 0.3778, 0.4828, 0.8253], ["O", "2i", 0.4203, 0.1178, 0.1867], ["O", "2i", 0.4558, 0.1826, 0.9276]], "relaxed_in": "r²SCAN", "starting_structure": "a calculated one from the Materials Project", "slab": {"atoms": 96, "thickness_A": 28.8, "surface_cell": {"a": 5.03, "b": 12.7, "gamma": 100.7}}}, "values": {"surface_energy_J_per_m2": 1.3, "ionisation_energy_eV": 10.64, "electron_affinity_eV": 4.06, "ionisation_energy_hse06_eV": 11.56, "electron_affinity_hse06_eV": 3.89, "gap_at_face_eV": 2.65, "filled_surface_states_above_valence_top_eV": 3.1, "empty_surface_states_below_conduction_bottom_eV": 0.83, "tensile_surface_stress_averaged_over_directions_N_per_m": 0.1, "outer_atoms_move_out_from_slab_middle_A": {"O": 0.08}}, "measured": ["Measured on SiO2 (phase not stated): electron affinity 0.9 eV.", "Measured on SiO2 (amorphous): electron affinity 0.9 eV (298 K).", "Measured on SiO2 (amorphous): electron affinity 0.9 eV (300 K, approximate).", "Measured on SiO2 (amorphous): ionisation energy 9.4 eV.", "Measured on SiO2 (phase not stated): mean surface energy 0.2577 J/m² (powder, filler surface in air, sum of dispersion and polar components, gravimetric wetting measurement).", "Measured on SiO2 (amorphous, fused silica): mean surface energy 0.3 J/m² (approximate, solid-vapour).", "Measured on SiO2 (phase not stated): mean surface energy 0.307 J/m² (silica)."], "ground_state": {"method": "r²SCAN", "program": "dft", "energy_above_hull_meV_per_atom": 16, "magnetic_order": "none"}, "notes_on_the_results": {"notes": ["The face's states suggest that broken Si–O bonds are left dangling, and a face that rebonds can have a far lower energy and other band edges.", "The gap is wider than any in our tests, so the band edges may be off by more than in those.", "Another cut of this face gives 1.3 J/m².", "The remaining notes are on the crystal's structure and ground state.", "The crystal lies 16 meV per atom above another structure of this formula, a measured one (COD 9005017) in space group P3_221."]}, "run_times": {"this_property": ["The learned potential PET-OMat, first guess at the structure, which DFT may not use (48 atoms): 20 s on 4 vCPUs (Intel Xeon).", "The learned potential PET-OMat, screening and relaxations of candidate slabs, 4 runs: from 4.0 min (at most 128 atoms, 1 face) to 17 min (at most 200 atoms, 6 faces) on 16 vCPUs, summing to 42 min.", "r²SCAN relaxation in a fixed cell, 7 runs (cell with vacuum): from 20 s (48 atoms, 8 k-points, 5 steps) to 2.7 min (96 atoms, 8 k-points, 7 steps) on 16 vCPUs, summing to 6.9 min.", "r²SCAN single point, 16 runs: from 9 s (48 atoms, 16 k-points) to 4.0 min (48 atoms, 264 k-points) on 16 vCPUs, summing to 12 min.", "r²SCAN single point with band energies, 5 runs: from 7 s (48 atoms, 8 k-points, bands at 1 k-point) to 1.9 min (96 atoms, 8 k-points, bands at 22 k-points, cell with vacuum) on 16 vCPUs, summing to 4.9 min.", "HSE06 single point (48 atoms, 8 k-points): 38 s on 32 vCPUs (Intel Xeon).", "HSE06 single point, 3 runs (48 atoms, 3 k-points, cell with vacuum): 26 to 34 s each on 16 vCPUs (AMD EPYC), summing to 93 s.", "Together these used 18 vCPU-hours.", "These runs were for 5 cuts of its faces together."]}}